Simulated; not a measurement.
{"formula": "BiWO4", "space_group": "Cmcm", "property": "magnetic moments under pressure", "method": {"name": "r²SCAN+U (U = 3 eV on W), from cells of slightly less and more volume with the shape and atoms relaxed, at 0 K", "program": "dft", "known_error": "In our tests of r²SCAN on three strongly magnetic metals, the net moment's fall with pressure was within 12% of the measured one in two of them, but three times too small in YFe₂, and in 29 crystals whose d ln m/d ln V was 1 or more, another meta-GGA found no magnetic order in half, and typically differed by a factor of two in the rest."}, "notes": ["The values leave out spin–orbit coupling.", "The remaining notes are on the crystal's structure and ground state.", "The magnetic orders were compared without spin–orbit coupling, which is strong on W, and can change which is lowest.", "r²SCAN+U can choose the wrong magnetic order, or give one to a crystal that really has none.", "A U can give moments to a compound with one d electron that really has none, as it does the metal SrVO₃, and VO₂, whose ions really pair."], "caution": "The crystal's structure or ground state is in some doubt; see the notes after the results.", "values": {"log_moment_slope_with_log_volume": 0.63, "hydrostatic_bulk_modulus_GPa": 129}, "structure": {"cell": {"a": 3.875, "b": 15.218, "c": 5.591}, "sites": [["Bi", "4c", 0, 0.3079, 0.25], ["W", "4c", 0, 0.0838, 0.25], ["O", "4a", 0, 0, 0], ["O", "4c", 0, 0.5912, 0.25], ["O", "8f", 0, 0.1878, 0.0158]], "relaxed_in": "r²SCAN+U (U = 3 eV on W)", "starting_structure": "a calculated one from the Alexandria database"}, "ground_state": {"method": "r²SCAN+U", "program": "dft", "energy_above_hull_meV_per_atom": 41, "magnetic_order": "ferromagnetic", "kind_of_order_is_decided_in_this_method": false}, "notes_on_the_results": {"notes": ["With 2% less and more volume (steps of 0.02 in ln V), and the shape and atoms relaxed, in the same magnetic order, the pressure changes by +2.66 and −2.49 GPa, which is a bulk modulus of 129 GPa. Each 1% of volume changes a by 0.11%, b by 0.50% and c by 0.39%.", "The integral of the spin density's size, which is 0.23 μB per atom, changes by −1.24% when squeezed and by +1.28% when stretched, so d ln m/d ln V is 0.63. The net moment doesn't change.", "The remaining notes are on the crystal's structure and ground state.", "The magnetic order is undecided, since the lowest states are too close to rank with confidence.", "The crystal comes out as a metal with its U, which suits insulators: a U favours moments, and an order of charges or orbitals that would open a gap can be missed.", "Spin–orbit coupling takes the ground state's density of states at the Fermi level from 0.08 to 0.10 per eV per atom."]}, "run_times": {"this_property": ["r²SCAN+U relaxation in a fixed cell, 6 runs (12 atoms, 560 k-points, spin-polarised): from 26 s (3 steps) to 52 s (5 steps) on 16 vCPUs (AMD EPYC), summing to 3.8 min."]}}